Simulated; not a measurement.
{"formula": "Cs2SrNpO6", "space_group": "Fm-3m", "property": "band gap", "method": {"name": "HSE06, without phonons or spin–orbit coupling", "program": "The DFT code, with its own PAW data", "known_error": "We have no test on such magnets, and in our tests on 44 magnetic insulators of 3d metals HSE06 missed the measured gap by 0.7 eV on average."}, "notes": ["Spin–orbit coupling, which is left out, may narrow this gap, as it does those of UO₃'s forms by 0.4 to 1.0 eV (Wei et al., 2025).", "Without it, HSE06's gaps for four of those are 0.3 to 1.3 eV wider than the measured ones.", "HSE06 with spin–orbit coupling isn't set up here for magnets.", "The remaining notes are on the crystal's structure and ground state.", "Without a U, r²SCAN can turn an insulating oxide or halide with moments into a metal.", "r²SCAN can give a metal moments that are too large, or that the real one lacks, and can choose the wrong order."], "caution": "The crystal's structure or ground state is in some doubt; see the notes after the results.", "structure": {"cell": {"a": 9.04}, "sites": [["Cs", "8c", 0.25, 0.25, 0.25], ["Sr", "4a", 0, 0, 0], ["Np", "4b", 0.5, 0.5, 0.5], ["O", "24e", 0.2795, 0, 0]], "relaxed_in": "r²SCAN", "starting_structure": "a calculated one from the Alexandria database"}, "values": {"band_gap_eV": 0.24, "gap_type": null, "least_direct_gap_eV": null, "band_gap_with_spin_orbit_eV": null, "sizes_of_the_largest_moments_within_atomic_spheres_μB": {"O": 0.17}}, "ground_state": {"method": "r²SCAN", "program": "dft", "energy_above_hull_meV_per_atom": 95, "band_gap_eV": 0.0, "band_gap_with_spin_orbit_eV": 0.0, "magnetic_order": "ferromagnetic", "kind_of_order_is_decided_in_this_method": false}, "notes_on_the_results": {"notes": ["By itself the majority spin has a gap of 3.31 eV, and the minority spin one of 0.24.", "The band edges were sought over the whole zone, but the least direct gap wasn't.", "HSE06's state is the lowest that the DFT code found in a search among other orbitals, spin states and valences, in the ground state's cell and magnetic order.", "It lies 23 meV per atom below the state that HSE06 reaches without a search, which has no gap.", "Its electrons have less symmetry than the structure, which wasn't relaxed in that state.", "A distortion would probably widen the gap.", "The search can miss a lower state, and doesn't try orders of the charges or orbitals that need a larger cell.", "The gap is from a k-mesh of 125 points, and changes by under 1% on one of 343.", "The remaining notes are on the crystal's structure and ground state.", "The magnetic order is undecided, since the lowest states are too close to rank with confidence.", "Spin–orbit coupling takes the ground state's density of states at the Fermi level from 1.06 to 0.79 per eV per atom. So large a change may come from a sharp peak, and is then unreliable."]}, "run_times": {"this_property": ["HSE06 single point (10 atoms, 5×5×5 k-mesh, spin-polarised): 20 s on 16 vCPUs (Intel Xeon).", "HSE06 search for a lower state of the electrons (10 atoms, 5×5×5 k-mesh, spin-polarised): 21 min on 16 vCPUs (Intel Xeon).", "HSE06 single point with a search for the band edges (10 atoms, 5×5×5 k-mesh, spin-polarised): 24 s on 16 vCPUs (Intel Xeon).", "HSE06 single point with a search for the band edges, on a denser k-mesh (10 atoms, 7×7×7 k-mesh, spin-polarised): 60 s on 16 vCPUs (Intel Xeon).", "Together these used 6.2 vCPU-hours."]}}